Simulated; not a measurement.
{"defect": "a dangling bond on Ga, backed by two As and one O", "passivant": "OH", "place": "0.5 Å into the GaAs from interface 2, the lower cation-terminated (001) face of GaAs under Al₂O₃", "stack": "Al₂O₃ on Ga-terminated GaAs(001)", "series": ["one dangling bond's passivants (at H121, a dangling bond on Ga, backed by two As and one O) in a stack of Al₂O₃ on Ga-terminated GaAs(001), by the passivant", "OH on the dangling bonds in a stack of Al₂O₃ on Ga-terminated GaAs(001)"], "model": "The clean cell has 257 atoms and is 11.3 × 11.3 Å in the plane. It repeats 18 Å of GaAs and 13 Å of amorphous Al₂O₃, with no vacuum. The cell is a periodic stack of 18 Å of GaAs(001), at its own r²SCAN lattice in the plane, and 13 Å of amorphous Al₂O₃, of about 3.2 g/cm³. The channel's two faces have 31 Ga–O and 2 Ga–H bonds. The film has just enough oxygen to close every shell. The learned potentials NEP89 and PET-MAD melted the film and cooled it over about 140 ps, with restraints that kept the faces' chosen bonds, the layers and a small dipole, and kept it from crystallising. It was chosen from several such quenches for a clean gap and a weak field in the channel, in r²SCAN. r²SCAN made and undid 24 defects in it, to let it settle, and relaxed its atoms and its period. A real interface has many local structures, and this is only one model.", "method": "Plane-wave PAW DFT in our DFT code, with waves that fade out about a cutoff of 510 eV and end at 561, the one k-point (¼, ¼, ¼) and 0.01 eV of Gaussian smearing. The meta-GGA r²SCAN and the screened hybrid HSE06 each relaxed all the atoms, at a fixed lattice. The learned potential PET-MAD, which knows no charge, relaxed 10 starts of the bare defect and 50 with the passivant, and proposed their forms. Rough neutral single points, and then the relaxed states' orbitals, suggested which charges could be stable with the Fermi level between about -1.6 and 2.7 eV on HSE06's scale below. No charge past ±4 was tried, nor past ±2 in a cell that differs from the clean one only by an O atom or an added H. r²SCAN relaxed the likeliest forms, and any that were built by rule, with the charge +1, 0 or −1 when bare and 0 with the passivant. In each charge that the passivated one held, it also relaxed any new form among the lowest two that another learned potential found from those forms and 32 or more distortions. For the passivated defect that search had two rounds, whose starts and forms are counted together, repeats included. The second had more and other distortions, and handed up to twice as many forms to r²SCAN. HSE06 relaxed the lowest of them, and further starts. Each charge's lowest state was then solved again with a free spin and a search for lower electronic states. A charge counts only if it stays at the defect, and its periodic images are removed by this study's own solution of Komsa and Pasquarello's model for layered dielectrics. The single points are only of the charges that HSE06 holds. So small a cell can't show a shallow level. A layer's band edges are calculated apart, in the same functional on a k-mesh, and lined up by the potential at its inner atoms. They are the bulk material's, and lack a thin layer's confinement, though a monolayer's are those of the lone sheet. A crystal's have r²SCAN's shift from spin–orbit coupling, which nothing else has, and a glass's lie in the tails of its bands. No energy has vibrations or temperature.", "known_errors": "Against 10 measured activation energies of H₂'s reaction with dangling bonds and of the H's loss, with zero-point terms, HSE06 was 0.35 eV off on average (16% of their size). That missed our marks, but beat predicting no change between like cases. The others' mean misses were: HISS 0.36 eV (17%), r²SCAN 0.39 eV (18%). At the Si and Ge of a channel, its barriers counted from H₂ in the gas were on average 0.33 eV too low (21%), and its energies to free an H atom 0.48 eV too high (18%). Some of the measured barriers count from H₂ dissolved in the oxide, which could move that first error by 0.1 eV (6%) either way. Those are all in Si, SiGe, SiC or SiO₂, and no other material's, passivant's or step's energy was checked. r²SCAN's anharmonic X–H stretches were on average 2.6% from 12 measured ones, some of them on free surfaces. That failed our check, as it did no better between like cases than predicting no change. Against 10 measured levels of dangling bonds at Si and SiC under SiO₂, HSE06 was 0.58 eV off on average (28% of the gap). That failed our check, as it did no better between like cases than predicting no change. On Si its +1/0 levels were on average 0.31 eV too low (28%), and its 0/−1 levels 0.13 eV too high (12%). On SiC those of a C adatom over a second-layer C, which may not be the measured centre, were 2.01 eV too high (62%). Against 46 measured levels of main-group defects in bulk crystals, placed in the middle of such stacks' channels, HSE06 gave a value for 43, and was 0.13 eV off on average (7% of the gap). That missed our marks, but beat predicting no change between like cases. Against 24 measured levels of transition metals placed likewise, HSE06 was 0.18 eV off on average (13% of the gap). That passed our check. Against 9 measured levels in insulators, which are less surely assigned, HSE06 gave a value for 7, and was 0.54 eV off on average (8% of the insulator's calculated gap), mostly too low. That missed our marks, but beat predicting no change between like cases. Against 36 measured valence offsets at insulators, HSE06 was 0.73 eV off on average (36% of their size), mostly too low. That missed our marks, but beat predicting no change between like cases. HSE06's isotropic hyperfine couplings were a median of 22% from 9 measured ones. That missed our marks, but beat predicting no change between like cases. This stack's HSE06 barrier for holes from GaAs into amorphous Al₂O₃, as a mean over its interfaces, is 0.04 eV (1%) under the median of 3 laboratories' measurements, which span 0.7 eV. This stack's HSE06 barrier for electrons from the valence edge of GaAs into amorphous Al₂O₃, as a mean over its interfaces, is 0.83 eV (24%) under the median of 2 laboratories' measurements. A 4×4 k-mesh moved r²SCAN's formation energies of seven defects by up to 0.03 eV (about 1%) in a stack on Si that is 12 Å wide, and a Si vacancy's by 0.18 eV (about 5%) in one of 11 Å. The search for forms had one round unless the method says two, and it can miss a lower one, above all in a glass. After one round, a harder search put some charge over 0.1 eV lower in r²SCAN in 18 of 70 random defects, by 0.55 eV on average (19% of those formation energies) and up to 1.3. After two, a third round did so in 8 of 50 others, by 0.47 eV on average (23% of those formation energies) and up to 1.0. A state with fewer than two unpaired electrons had our DFT code's light search for lower electronic states, and its standard one lowered none of 180 such states. In 139 defects, VASP's r²SCAN levels on the same structures differed by 0.02 eV on average (0.8% of the first layer's HSE06 gap). In 73 cases drawn at random, a wider search from another seed found a passivated form over 0.1 eV lower in r²SCAN for 21, by up to 3.44 eV (74% of its binding energy). In 69 cases, VASP's r²SCAN binding energy on the same structures differed by 0.03 eV on average (0.5%).", "notes": ["The stack was built round an H atom at this site, so a larger passivant may have less room than one that was there as the insulator grew.", "In each charge the search preferred forms in which the passivant stays as a cap on that atom. One with other bonds can be lower.", "With the passivant: No other charge was run, as no form had an orbital at the defect that could take one in that range. This cell can't show a shallow level.", "With the passivant: The defect may have further levels in its own layer's wider gap, since a charge whose orbital lies in the bands of GaAs can't be kept on it here."], "conventions": "Edges, levels and orbitals count from each functional's own valence edge of GaAs, where that layer comes nearest to the bare defect. A built-in field makes that edge vary with depth, which moves any energy that changes the charge. A binding energy is what it takes to remove the passivant, and a reaction energy is negative where passivation gives energy off. An energy at an edge or at mid-gap has the Fermi level there in GaAs, and each defect in its lowest held charge. Atoms keep their numbers in the clean stack, added ones follow those, and z runs across the layers. Each near atom is at its periodic image nearest the defect, so a bond may cross the cell's edge. An IAO charge is an atom's charge in our DFT code's intrinsic atomic orbitals.", "band_edges_eV": {"HSE06": {"GaAs": {"valence": 0.0, "conduction": 1.25}, "amorphous Al₂O₃": {"valence": -2.77, "conduction": 2.67}}, "HISS": {"GaAs": {"valence": 0.0, "conduction": 1.62}, "amorphous Al₂O₃": {"valence": -3.26, "conduction": 3.25}}, "TASK": {"GaAs": {"valence": 0.0, "conduction": 1.56}, "amorphous Al₂O₃": {"valence": -2.32, "conduction": 3.8}}, "r²SCAN": {"GaAs": {"valence": 0.0, "conduction": 0.85}, "amorphous Al₂O₃": {"valence": -2.15, "conduction": 2.22}}, "G₀W₀ from HSE06, in the bulk crystal, on HSE06's scale, with no like correction to the defect's levels": {"known_error": "G₀W₀'s edges aren't shown to be better than the hybrids'. It has no vertex terms or vibrations, its gap of Si is 1.41 eV, or 26% over the 1.12 measured at room temperature, and a start from r²SCAN made seven crystals' gaps 6 to 15% narrower.", "GaAs": {"valence": -0.58, "conduction": 0.91}}}, "binding_energy_eV": {"against a free OH radical": {"with both in charge 0": {"HSE06": 4.17, "HISS": 4.29, "r²SCAN": 4.34}, "at the valence edge": {"HSE06": 3.31, "HISS": 3.25, "r²SCAN": 3.79}, "at mid-gap": {"HSE06": 3.93, "HISS": 4.06, "r²SCAN": 4.22}, "at the conduction edge": {"HSE06": 3.97, "HISS": 4.01, "r²SCAN": 4.29}}}, "reaction_energy_at_mid-gap_eV": {"exchanging atoms with O₂ molecules and H₂ molecules": {"HSE06": -3.54, "HISS": -3.83, "r²SCAN": -3.77}, "from H₂O, giving off 1/2 H₂": {"HSE06": -0.93, "HISS": -1.08, "r²SCAN": -1.28}}, "effect on the gap of GaAs": {"bare, it has a deep level in the gap; with the passivant, it is neutral across the gap": ["HSE06", "HISS", "r²SCAN"]}, "lowest_held_charges_as_the_Fermi_level_rises_through_that_gap": {"bare": {"HSE06": ["+1", "0", "−1"], "HISS": ["+1", "0", "−1"], "TASK": ["+1", "0", "−1"], "r²SCAN": ["+1", "0", "−1"]}, "passivated": {"HSE06": ["0"], "HISS": ["0"], "r²SCAN": ["0"]}}, "charge_transition_levels_eV": {"bare": {"+1/0": {"HSE06": 0.86, "HISS": 1.04, "TASK": 0.64, "r²SCAN": 0.54}, "0/−1": {"HSE06": 1.05, "HISS": 1.34, "TASK": 1.07, "r²SCAN": 0.8}}, "passivated": "No deep level was found."}, "agreement_of_the_functionals": {"spread_of_the_binding_energy_at_mid-gap": "0.29 eV, or 7% of HSE06's binding energy", "all_give_the_reaction_with_the_elements_one_sign": true, "all_give_one_effect_on_the_gap": true}, "bare_at_mid-gap_in_HSE06": [{"charge": "+1", "net_spin_moment_mu_B": 0, "atoms": [{"atom": "Ga1", "bonds_angstrom": {"O117": 1.822, "As16": 2.372, "As9": 2.378}, "bond_angles_degrees": [114.7, 116.2, 123.8], "iao_charge": 0.59, "iao_charge_in_the_clean_stack": 0.39}], "largest_move_of_a_host_atom_angstrom": {"within 5 Å": 0.51, "beyond": 0.07}, "localised_orbitals": [{"eV": 1.62, "spin": "both", "filling": 0.0, "share_on_the_near_atoms": 0.55, "largest_shares": {"Ga1": 0.27, "As16": 0.05, "As9": 0.05}}], "included_correction_for_periodic_images_eV": 0.05}], "passivated_in_HSE06": [{"charge": "0", "net_spin_moment_mu_B": 0, "atoms": [{"atom": "O258", "bonds_angstrom": {"H259": 0.963, "Ga1": 1.837}, "bond_angles_degrees": [106.2], "iao_charge": -0.78}, {"atom": "H259", "bonds_angstrom": {"O258": 0.963}, "iao_charge": 0.38}, {"atom": "Ga1", "bonds_angstrom": {"O258": 1.837, "O117": 1.885, "As16": 2.433, "As9": 2.433}, "bond_angles_degrees": [101.1, 105.8, 106.5, 108.6, 117.2, 118.2], "iao_charge": 0.67, "iao_charge_in_the_clean_stack": 0.39}], "new_bonds_angstrom": {"Ga1–O258": 1.84, "O258–H259": 0.96}, "largest_move_of_a_host_atom_angstrom": {"within 5 Å": 0.18, "beyond": 0.05}, "included_correction_for_periodic_images_eV": 0.0, "near_atoms_angstrom": {"O258": [-0.36, 0.15, -0.47], "H259": [0.1, 0.97, -0.25], "Ga1": [0.25, -1.11, 0.72], "O117": [1.24, -2.41, -0.23], "As9": [1.44, 0.28, 2.32], "O173": [1.96, 1.58, -1.88], "O183": [0.8, -0.73, -2.99], "O126": [-3.07, 0.59, -1.11], "O122": [1.68, 2.87, 0.48], "Al238": [1.49, -2.23, -2.03], "As16": [-1.41, -2.33, 2.01], "Al243": [0.93, 1.02, -3.19], "Al166": [3.21, 0.46, -1.43], "Ga6": [-3.14, 1.65, 0.51], "O250": [-0.58, 1.9, -2.98], "Al230": [-2.22, 1.36, -2.51], "Ga2": [2.91, 1.82, 1.26], "O232": [-2.18, -0.58, -3.15], "As14": [-1.49, 3.21, 1.66], "Al195": [1.8, 3.29, -1.17], "O123": [0.2, 4.08, -1.38]}}], "hydrogen's_vibrations_in_r²SCAN": {"charge": "0", "stretches_with_only_that_bond's_atoms_moving_per_cm": [{"bond": "O258–H259", "length_angstrom": 0.967, "with_H": {"harmonic": 3715, "anharmonic_fundamental": 3531}, "with_D": {"harmonic": 2705, "anharmonic_fundamental": 2607}}]}, "higher_forms_with_the_passivant": {"charge 0": {"HSE06": [{"eV_higher": 0.08, "net_spin_moment_mu_B": 0, "new_bonds_angstrom": {"Ga1–O258": 1.9, "Al166–O258": 1.97, "O258–H259": 0.98}}], "r²SCAN": [{"eV_higher": 0.05, "net_spin_moment_mu_B": 0, "new_bonds_angstrom": {"Ga1–O258": 1.82, "O258–H259": 0.97}}, {"eV_higher": 0.1, "net_spin_moment_mu_B": 0, "new_bonds_angstrom": {"Ga1–O258": 1.9, "Al166–O258": 1.98, "O258–H259": 0.99}}, {"eV_higher": 0.34, "net_spin_moment_mu_B": 0, "new_bonds_angstrom": {"Ga1–O258": 1.84, "O122–Al166": 1.96, "O258–H259": 0.97}, "broken_bonds_angstrom": {"O228–Al235": 2.61}}]}}, "run_times": ["r²SCAN relaxation in our DFT code, 5 runs (256 to 257 atoms): 99 to 469 s each on 16 vCPUs (AMD EPYC, Intel Xeon).", "search of the defect's forms with the learned potential PET-MAD, 3 runs (256 to 258 atoms): 210 to 453 s each on 16 vCPUs (AMD EPYC).", "r²SCAN single point with a search for lower states in our DFT code, 4 runs (256 to 257 atoms): 109 to 288 s each on 32 vCPUs (AMD EPYC).", "r²SCAN rough single points on the proposed forms in our DFT code, 3 runs (256 to 258 atoms): 67 to 280 s each on 16 vCPUs (AMD EPYC, AMD EPYC 9755, Intel Xeon 6975P-C).", "HSE06 relaxation in our DFT code, 4 runs (256 to 257 atoms): 23 to 37 s each on one H200.", "HSE06 single point with a search for lower states in our DFT code, 3 runs (256 to 257 atoms): 46 to 60 s each on one H200.", "HSE06 single point with a search for lower states in our DFT code, 2 runs (256 to 258 atoms): 50 to 51 s each on one H100.", "HISS single point with a search for lower states in our DFT code, 4 runs (256 to 257 atoms): 77 to 120 s each on one H200.", "TASK single point with a search for lower states in our DFT code, 4 runs (256 to 257 atoms): 106 to 239 s each on 32 vCPUs (AMD EPYC).", "r²SCAN relaxation in our DFT code, 7 runs (258 atoms): 13 to 16 s each on one H100.", "relaxations with a learned potential, and not DFT, 2 runs (258 atoms): 6 to 17 s each on one shared H100.", "r²SCAN single point with a search for lower states in our DFT code (258 atoms): 15 s on one H100.", "HSE06 relaxation in our DFT code, 2 runs (258 atoms): 19 to 21 s each on one H100.", "HISS single point with a search for lower states in our DFT code (258 atoms): 64 s on one H100.", "r²SCAN displacements of hydrogen in our DFT code (258 atoms): 657 s on 16 vCPUs (Intel Xeon 6975P-C)."]}